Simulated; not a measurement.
{"formula": "YSF", "space_group": "P4/nmm", "property": "elastic stiffness", "method": {"name": "r²SCAN, from the stresses under strains of about 1% with the atoms relaxed, at 0 K", "program": "dft", "known_error": "In our tests of r²SCAN on semiconductors and insulators without moments, the bulk modulus was typically 6% from the measured one (167 crystals), and the shear modulus 4%, mostly too high (57)."}, "notes": ["The constants are the independent ones, in Voigt's notation, with x along a and y in the plane of a and b.", "The first three moduli are a polycrystal's, as Hill's means of Reuss's and Voigt's bounds, and they give the sound speeds and the Debye temperature. The hydrostatic bulk modulus is a single crystal's, in the limit of zero pressure. The minimum conductivity is Cahill's estimate of what vibrations alone would carry in the same solid fully disordered, at high temperature, and isn't the crystal's.", "An elastically stable crystal can still have unstable vibrations.", "The remaining notes are on the crystal's structure and ground state.", "The gap in r²SCAN is typically 20 to 30% too narrow, by our tests."], "caution": "The crystal's structure or ground state is in some doubt; see the notes after the results.", "structure": {"origin_choice": 2, "cell": {"a": 3.777, "c": 6.82}, "sites": [["Y", "2c", 0.25, 0.25, 0.227], ["S", "2c", 0.25, 0.25, 0.6457], ["F", "2a", 0.75, 0.25, 0]], "relaxed_in": "r²SCAN", "starting_structure": "a calculated one from the Materials Project"}, "values": {"bulk_modulus_GPa": 114, "shear_modulus_GPa": 60.9, "young_modulus_GPa": 155, "poisson_ratio": 0.27, "elastically_stable": true, "elastic_constants_GPa": {"C11": 192, "C12": 76.7, "C13": 78.1, "C33": 176, "C44": 59.4, "C66": 79.6}, "density_g_per_cm3": 4.78, "hydrostatic_bulk_modulus_GPa": 114, "bulk_modulus_bounds_GPa": [114, 114], "shear_modulus_bounds_GPa": [60.3, 61.6], "universal_anisotropy_index": 0.11, "bulk_over_shear_modulus": 1.87, "young_moduli_along_x_y_z_GPa": [146, 146, 131], "linear_compressibilities_along_x_y_z_per_TPa": [2.79, 2.79, 3.2], "longitudinal_sound_speed_km_per_s": 6.39, "transverse_sound_speed_km_per_s": 3.57, "mean_sound_speed_km_per_s": 3.98, "debye_temperature_K": 468, "minimum_lattice_thermal_conductivity_W_per_m_K": 1.2}, "measured": ["Measured: density 4.79 g/cm³ (tetragonal PbFCl type, X-ray density)."], "ground_state": {"method": "r²SCAN", "program": "dft", "energy_above_hull_meV_per_atom": 0, "magnetic_order": "none"}, "notes_on_the_results": {"notes": ["The remaining notes are on the crystal's structure and ground state.", "Only estimates put some other structures of this formula higher, so one may still be lower. They rest partly on a stored DFT result in the DFT code's r²SCAN, and partly on a structure that a learned potential relaxed, and DFT didn't."]}, "run_times": {"this_property": ["r²SCAN relaxation in a fixed cell for the elastic constants, 4 runs (6 atoms, 192 k-points): from 14 s (3 steps) to 27 s (5 steps) on 4 vCPUs (Intel Xeon), summing to 88 s."]}}